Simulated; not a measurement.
{"formula": "Eu(BF4)2", "space_group": "C2/m", "property": "refractive index and optical absorption", "method": {"name": "r²SCAN by independent particles, moved to HSE06's gap, without excitons, local fields, phonons or spin–orbit coupling", "program": "dft", "known_error": "We have no test on magnets, and in our tests on 54 other crystals with direct gaps over 1.2 eV, it missed the refractive index measured below the gap by 3% on average."}, "notes": ["The onsets share the error of HSE06's gap. In our tests on three rock-salt chalcogenides of divalent europium, HSE06's gap was 1 to 1.5 eV narrower than the measured one, and we have no test on its other compounds.", "The remaining notes are on the crystal's structure and ground state.", "r²SCAN can make the volume of a compound of divalent Eu 5% too small.", "Going by its formulas, the lowest mixture of competing phases holds more trivalent Eu than the crystal does. r²SCAN binds that ion too weakly, and so puts the crystal too low against that mixture, by up to about 20 meV per atom.", "r²SCAN puts europium's filled 4f states too high, so the real gap may be much wider than r²SCAN's.", "r²SCAN can choose the wrong magnetic order, or give one to a crystal that really has none."], "caution": "Some of these results are doubtful; see the notes after them.", "structure": {"cell": {"a": 11.954, "b": 4.895, "c": 4.647, "beta": 111.43}, "sites": [["Eu", "2a", 0, 0, 0], ["B", "4i", 0.347, 0, 0.3979], ["F", "4i", 0.2227, 0, 0.3151], ["F", "4i", 0.403, 0, 0.7241], ["F", "8j", 0.1165, 0.2658, 0.716]], "relaxed_in": "r²SCAN", "starting_structure": "a calculated one, made by putting other elements into a structure from the Materials Project or the Crystallography Open Database and relaxing it with the learned potential PET-OMat"}, "values": {"refractive_index_at_long_wavelengths": 1.43, "electronic_permittivity": 2.04, "refractive_index_at_589_nm": 1.44, "birefringence_at_long_wavelengths": 0.006, "birefringence_at_589_nm": 0.005, "abbe_number": 78, "onset_of_direct_absorption_at_1_per_μm_eV": 5.04, "onset_above_band_gap_eV": 0.29, "onset_of_direct_absorption_at_10_per_μm_eV": 5.94, "direct_absorption_at_589_nm_per_μm": 0, "efficiency_of_an_ideal_solar_cell_0.5_μm_thick_by_direct_absorption_percent": 0.0}, "ground_state": {"method": "r²SCAN", "program": "dft", "energy_above_hull_meV_per_atom": 0, "magnetic_order": "ferromagnetic", "kind_of_order_is_decided_in_this_method": false}, "notes_on_the_results": {"notes": ["Every transition is moved up by 2.53 eV, which makes the least direct gap 4.77 eV, as in HSE06. The band gap in HSE06 is 4.75 eV, and without phonons nothing is absorbed between the two.", "The transition across r²SCAN's least direct gap, at Γ, is forbidden or nearly so: its Kane energy 2|p|²/m is under 0.01 eV. No transition at that point up to 3.0 eV higher has a mean Kane energy of 1 eV.", "Some polarisation reaches 1 per μm at 4.95 eV, and at 5.16 eV all of them do, a spread of 0.21 eV. The first polarisation lies along c and the last along b, 90° apart.", "Up to 12 eV, the mean ε₂, smoothed by 0.1 eV, has peaks of 0.47 at 6.1 eV and 0.93 at 6.9 eV.", "The shift exceeds the gap that it corrects, so the strength of the absorption near the edge is uncertain. Where that absorption is strong, the index is uncertain too, even at long wavelengths. In a magnet one shift for all transitions is crude, and those within an ion's own shell, which colour many such crystals, are missing. r²SCAN misplaces the f levels of Eu, so the transitions from or to them are unreliable.", "The remaining notes are on the crystal's structure and ground state.", "The magnetic order is undecided, since the lowest states are too close to rank with confidence.", "The gap depends on the order: in r²SCAN and on the same k-points, another state, with opposed spins and no net moment, has a gap that is 0.14 eV wider."]}, "run_times": {"this_property": ["HSE06 single point with band energies (11 atoms, 60 k-points, bands at 6 k-points, spin-polarised): 27 s on 16 vCPUs (AMD EPYC).", "r²SCAN single point with independent-particle optics (11 atoms, 336 k-points, 85 bands, k·p interpolation between the k-points, spin-polarised): 26 s on 16 vCPUs (AMD EPYC).", "r²SCAN single point with independent-particle optics (11 atoms, 336 k-points, 1 k-point for the optics, 28 empty bands, spin-polarised): 32 s on 16 vCPUs (AMD EPYC).", "Together these used 23 vCPU-minutes."]}}